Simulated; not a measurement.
{"formula": "CeY3S6", "space_group": "P2_1/m", "property": "effective masses", "method": {"name": "r²SCAN without spin–orbit coupling or phonons, as the bare bands' conductivity masses, averaged over each edge's carriers at 300 K", "program": "The DFT code and BoltzTraP2 26.3.1"}, "notes": ["A carrier's mass is the harmonic mean over directions.", "The distance to the next band is the least at one k-point, among the states within 0.1 eV of the edge.", "The moments are held in their order, which a real crystal may have lost at 300 K. Another order, even of nearly the same energy, can halve or double a heavy mass.", "Values are capped at 50 mₑ. A heavier mass is only rough, and the interpolation's noise can make it far too light.", "The remaining notes are on the crystal's structure and ground state.", "r²SCAN leaves the 4f electron of trivalent Ce at the Fermi level, which can make an insulator a metal. A partly filled 4f shell has several states in r²SCAN, and a calculation can end in one that is up to 0.1 eV per atom above the lowest.", "Beside the open 4f shell of trivalent Ce, Eu or Yb, the gap in r²SCAN usually opens at the 4f levels, and was 4 to 8 times too narrow in our tests on five oxides.", "r²SCAN can choose the wrong magnetic order, or give one to a crystal that really has none."], "caution": "Some of these results are doubtful; see the notes after them.", "structure": {"cell": {"a": 11.098, "b": 4.008, "c": 11.361, "beta": 108.73}, "sites": [["Ce", "2e", 0.0487, 0.25, 0.1936], ["Y", "2e", 0.1611, 0.25, 0.5865], ["Y", "2e", 0.4408, 0.25, 0.3328], ["Y", "2e", 0.6797, 0.25, 0.0017], ["S", "2e", 0.1177, 0.25, 0.9627], ["S", "2e", 0.395, 0.25, 0.5589], ["S", "2e", 0.4775, 0.25, 0.1114], ["S", "2e", 0.7347, 0.25, 0.7721], ["S", "2e", 0.8046, 0.25, 0.2511], ["S", "2e", 0.9178, 0.25, 0.5935]], "relaxed_in": "r²SCAN", "starting_structure": "a calculated one from the Materials Project"}, "values": {"electron_mass_mₑ": 0.84, "electron_masses_by_direction_mₑ": {"along b": 0.52, "at 5° from the normal to the ab plane": 0.95, "at 5° from a": 1.7}, "electron_density_of_states_mass_mₑ": 0.92, "effective_density_of_conduction_states_at_300_K_per_cm3": 2.2e+19, "distance_to_the_next_conduction_band_of_its_spin_eV": 0.29, "hole_mass_mₑ": "over 50", "hole_masses_by_direction_mₑ": {"along b": "over 50", "at 10° from [10−1]": "over 50", "at 12° from [101]": "over 50"}, "hole_density_of_states_mass_mₑ": 23, "effective_density_of_valence_states_at_300_K_per_cm3": 2.7e+21, "distance_to_the_next_valence_band_of_its_spin_eV": 0.01}, "ground_state": {"method": "r²SCAN", "program": "dft", "energy_above_hull_meV_per_atom": 0, "magnetic_order": "antiferromagnetic", "kind_of_order_is_decided_in_this_method": false}, "notes_on_the_results": {"notes": ["Holes: 180 mₑ along b, 1200 at 10° from [10−1] and 2800 at 12° from [101], with a harmonic mean of 450. Their density-of-states mass, with all bands and valleys, is 22.6 mₑ. At the edge's own wavevector, the next band of its spin lies 0.01 eV lower. Among the states within 0.1 eV of the edge, that vertical distance is no smaller.", "The gap of these bands, 0.56 eV, is well under HSE06's, 1.88, so their edges may be other states than the real ones, or have other shapes.", "The conduction band may be cerium's 4f, which r²SCAN misplaces.", "The magnetic cell is twice as large as the crystal's primitive cell. That folds the bands, so the next band can be the same one, brought from another wavevector.", "The remaining notes are on the crystal's structure and ground state.", "The magnetic order is undecided, since the lowest states are too close to rank with confidence.", "The gap depends on the order: in r²SCAN and on the same k-points, another state, with a net moment of 1.0 μB per formula unit, has a gap that is 0.09 eV narrower."], "on_the_method": {"known_error": "We have no test on magnets or on bands as narrow as its holes', whose masses depend strongly on the functional, and whose real carriers often hop as small polarons."}}, "run_times": {"this_property": ["r²SCAN single point with band energies, 6 runs (40 atoms, 48 k-points, spin-polarised): from 27 min (bands at 31 k-points) to 45 min (bands at 320 k-points) on 16 vCPUs (AMD EPYC), summing to 3.4 h.", "BoltzTraP2, band interpolation and Boltzmann transport (40 atoms, 12 bands, 440 irreducible k-points): 4 s on 4 vCPUs (Intel Xeon).", "Together these used 55 vCPU-hours."]}}